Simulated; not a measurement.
{"formula": "Rb2CaPbSb2", "space_group": "Ibam", "property": "Bader charges", "method": {"name": "r²SCAN+rVV10, with Bader's analysis of the density", "program": "our DFT code", "known_error": "In our tests on over 100 crystals, our DFT code's and VASP's mean charges of an element differed by 0.01 e in the median, and by about 0.3 e at most, in perchlorates, where our DFT code's match a calculation with all the electrons."}, "notes": ["A Bader charge is not an oxidation state: in a salt it's usually smaller, and in an alloy it also counts how the atoms share the space.", "Our own script averages the atoms' charges, and gives any maximum of the density on a bond between two like atoms of a non-metal or metalloid to those atoms.", "The values leave out spin–orbit coupling.", "The remaining notes are on the crystal's structure and ground state.", "Without spin–orbit coupling, the gap in r²SCAN+rVV10 of a compound of Pb, Bi or Po can be far wider than the real one, as it is in PbTe and Bi₂Te₃."], "values": {"mean_charges_e": {"Rb": 0.74, "Ca": 1.36, "Pb": 0.2, "Sb": -1.51}, "mean_basin_volumes_Å3": {"Rb": 33.8, "Ca": 16.8, "Pb": 34.0, "Sb": 60.6}}, "structure": {"cell": {"a": 7.418, "b": 17.129, "c": 7.57}, "sites": [["Rb", "8j", 0.2281, 0.3219, 0], ["Ca", "4a", 0, 0, 0.25], ["Pb", "4b", 0.5, 0, 0.25], ["Sb", "8j", 0.2405, 0.1041, 0]], "relaxed_in": "r²SCAN+rVV10", "starting_structure": "a calculated one from the Alexandria database"}, "ground_state": {"method": "r²SCAN+rVV10", "program": "our DFT code", "energy_above_hull_meV_per_atom": 27, "magnetic_order": "none"}, "run_times": {"this_property": ["Our DFT code, r²SCAN+rVV10 single point with Bader charges (12 atoms, 75 k-points): 39 s on 4 vCPUs (Intel Xeon)."]}}